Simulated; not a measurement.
{"film": "amorphous SiOₓ with x = 1.75", "guest": "Mo", "charge": "+1", "method": "Plane-wave PAW DFT in our DFT code, at Γ, in fixed periodic cells with one added atom of the guest. Many starts were proposed by a learned potential, and r²SCAN found every structure here, with a cutoff of 330 eV, coarse grids and a held total spin. Energies are single points at those structures, with a free spin and the program's search for lower electronic states, in r²SCAN, r²SCAN+rVV10 and PBEsol at 570 eV, and in HSE06 and DD-PBE0 at 510 eV. (The cutoffs are smooth, and the program's warnings quote their upper ends, 10% higher.) Another method may prefer another site, spin or path than r²SCAN's. DD-PBE0 is PBE0 with 1/ε∞ of exact exchange, here 0.43. A full shell with a wide gap was tested for a magnetic state only in r²SCAN. There is no spin–orbit coupling, and no thermal or zero-point term. A cell's highest filled and lowest empty Kohn–Sham levels are given where they lie at the guest, shifted for its images, which can put them outside the gap.", "cells": "The film is modelled by 5 periodic cells, with no surface, which were chosen from 12 for a low energy and a wide gap. Each was built from chosen groups, with no dangling bond, by Wooten, Winer and Weaire's bond switching on our own rough springs, at a chosen 2.2 g/cm³, so its chemistry is assumed, and a deposited film has more defects. The learned potential PET-MAD-S 1.6 then relaxed each, with or without a brief anneal, and kept whichever of 30 or more local disturbances lowered it, and r²SCAN+rVV10 relaxed it to zero stress. This record uses 2 of them.", "check_against_measurements": "This film and charge haven't been checked. In the method's main check, which it missed, singly charged ions' barriers in SiO₂ and As₂Se₃ were about a quarter too low. Six looser comparisons were from 56% too low to 31% too high, and four disputed or doubtful measurements were missed by factors of 2 to 9.", "known_errors": "Cells' barriers scatter by a median 21% of their mean. A missed chain leaves a barrier too high, and a missed site too low. Searched twice as hard from another seed, 11 barriers under 2.8 eV moved by a mean of 7% (37% at worst). Higher ones are usually too high: 11 moved by a mean of 12% (39% at worst), mostly downwards. The RPA, at r²SCAN's structures, differed from 113 full shells' barriers by a mean of 4%, and VASP's r²SCAN from 14 barriers by 1%. In cells four times as large, 9 barriers at charge +1 moved by a mean of 1.4%, and 3 other saddles weren't found again. Real films have rarer and deeper traps, and other defects, than a few small cells do.", "film_alone": {"atoms_in_a_cell": {"Si": 40, "O": 70}, "density_g_per_cm3": 2.28, "r²SCAN_permittivity_at_Γ_as_a_median_of_three_cells": {"static": 4.16, "optical": 2.35}, "gap_at_Γ_eV": {"r²SCAN": 4.88, "r²SCAN+rVV10": 4.83, "PBEsol": 4.38, "HSE06": 5.78, "DD-PBE0": 8.06}}, "definitions": "A cell's barrier is the highest top on the lowest chain of hops found that takes the guest from its lowest site to a site at least 10 Å away, and counts from the lowest site. The search, in r²SCAN, pulled the guest from the low sites in many directions, ran elastic bands between some of them, converged the saddles that mattered, and relaxed to both sides of each. The other methods were run only at the first site and r²SCAN's one or two highest tops, so they can miss their own highest. It's that atom's own barrier, with no field and no other defect. The charge is the whole cell's, and the barrier has no correction for its images. The film's strain energy is that of its atoms as they stand, with the guest taken away, over the untouched film. Its lasting change compares the last site with the first, each emptied and relaxed. Two of the film's atoms count as bonded up to 0.33 Å over their covalent radii's sum, unless both are Si, Ge, B or P and they share two or more N, O or C neighbours. A bond is listed as broken or made only if their distance also changes by over 0.5 Å, and a metal's contacts with metals, Si or Ge aren't listed.", "this_charge's_mean_energy_over_the_stablest_at_mid-gap_eV": {"r²SCAN": 0.31, "HSE06": 0.16}, "mean_barrier_eV": {"r²SCAN": 1.15, "r²SCAN+rVV10": 1.19, "PBEsol": 1.19, "HSE06": 1.04, "DD-PBE0": 0.99}, "methods_spread_percent_of_r²SCAN's": 17, "methods_agree_on_the_cells'_order": false, "rates": {"about": "log₁₀ of the rate a second of such a move, from each method's mean barrier, with an assumed prefactor of 10¹³ a second, no field, and the film and the charge unchanged. An error of 0.2 eV is 1.5 powers of ten at 400 °C.", "100 °C": {"r²SCAN": -2.5, "r²SCAN+rVV10": -3.1, "PBEsol": -3.1, "HSE06": -1.0, "DD-PBE0": -0.4, "r²SCAN's_slowest_and_fastest_cells": [-4.0, -1.2]}, "400 °C": {"r²SCAN": 4.4, "r²SCAN+rVV10": 4.1, "PBEsol": 4.1, "HSE06": 5.2, "DD-PBE0": 5.6, "r²SCAN's_slowest_and_fastest_cells": [3.6, 5.1]}}, "by_cell": {"cell 1": {"search": "250 pulls and 20 bands met 45 sites and 11 converged saddles, in 6,267 force calls, of which the last 3,529 gained little or nothing.", "barrier_eV": {"r²SCAN": 1.26, "r²SCAN+rVV10": 1.28, "PBEsol": 1.13, "HSE06": 1.18, "DD-PBE0": 1.16}, "r²SCAN": {"lowest_site": {"film's_bonds_changed": "none", "neighbours_Å": "O 2.21, O 2.25, O 2.60, O 2.72", "cell's_moment_μB": 5.0, "guest's_Hirshfeld_moment_μB": 4.19, "highest_filled_level": {"over_the_film's_valence_edge_eV": 0.91, "share_on_the_guest": 0.69}, "film's_strain_energy_eV": 0.46, "atoms_within_3.6_Å_of_the_guest_xyz": "O -1.59 1.35 0.76; O 2.19 -0.46 -0.23; O -0.02 -2.60 0.08; O -0.56 -1.59 -2.14; Si -0.71 2.39 1.77; Si 2.87 0.06 1.20; Si -2.66 1.69 -0.47; O -3.07 0.21 -1.00; O 2.46 1.61 1.44; Si 1.43 2.82 0.95; Si -0.27 -3.05 -1.48; O -0.93 -2.12 2.57; O -1.81 2.47 -1.61; O 1.54 3.07 -0.64; O 2.44 -0.95 2.39; Si -0.12 -3.15 1.62; Si 3.15 -0.44 -1.62; O -1.02 0.69 -3.36"}, "highest_top": {"distance_from_the_lowest_site_Å": 5.7, "film's_bonds_changed_since_then": "none", "neighbours_Å": "O 2.31, O 2.41, O 2.42, O 2.44, O 2.54", "cell's_moment_μB": 5.0, "guest's_Hirshfeld_moment_μB": 4.17, "highest_filled_level": {"over_the_film's_valence_edge_eV": 1.72, "share_on_the_guest": 0.73}, "film's_strain_energy_eV": 0.64, "atoms_within_3.6_Å_of_the_guest_xyz": "O -0.75 -0.96 1.96; O -1.20 -0.48 -2.03; O 1.77 -0.75 1.47; O 0.09 1.68 -1.77; O 1.22 2.14 0.63; O -1.83 -2.21 -0.06; Si 1.39 2.37 -1.00; Si 0.71 -0.86 2.74; Si -0.24 0.54 -2.92; Si -1.67 -2.01 -1.66; Si -2.01 -1.92 1.53; O 2.71 1.58 -1.49; Si 3.30 -0.76 0.84; O 2.56 -0.97 -2.29"}, "hops": [{"top_eV": 0.69, "neighbours_at_the_top_Å": "O 2.26, O 2.37, O 2.55", "next_site_eV": 0.27, "neighbours_there_Å": "O 2.24, O 2.29, O 2.75, O 2.77", "guest_moves_Å": 4.6, "film's_largest_move_Å": 0.2, "lesser_sites_passed": 2}, {"top_eV": 1.26, "neighbours_at_the_top_Å": "O 2.31, O 2.41, O 2.42, O 2.44, O 2.54", "next_site_eV": 0.59, "neighbours_there_Å": "O 2.33, O 2.41, O 2.67, O 2.70", "guest_moves_Å": 4.9, "film's_largest_move_Å": 0.2, "lesser_sites_passed": 2}, {"top_eV": 0.72, "neighbours_at_the_top_Å": "O 2.32", "next_site_eV": 0.47, "neighbours_there_Å": "O 2.38, O 2.50", "guest_moves_Å": 4.4, "film's_largest_move_Å": 0.8, "lesser_sites_passed": 1}], "film's_bonds_changed_at_the_end": "none", "lasting_change_in_the_film_eV": 0.0}}, "cell 2": {"search": "180 pulls and 8 bands met 37 sites and 17 converged saddles, in 4,769 force calls, of which the last 3,656 gained little or nothing.", "barrier_eV": {"r²SCAN": 1.05, "r²SCAN+rVV10": 1.11, "PBEsol": 1.26, "HSE06": 0.91, "DD-PBE0": 0.82}, "r²SCAN": {"lowest_site": {"film's_bonds_changed": "none", "neighbours_Å": "O 2.22, O 2.24", "cell's_moment_μB": 5.0, "guest's_Hirshfeld_moment_μB": 4.35, "highest_filled_level": {"over_the_film's_valence_edge_eV": 0.11, "share_on_the_guest": 0.74}, "film's_strain_energy_eV": 0.43, "atoms_within_3.6_Å_of_the_guest_xyz": "O -1.32 1.07 -1.43; O 0.96 -0.94 1.78; Si -1.76 2.32 -0.32; O 3.00 0.61 1.17; O -1.88 0.76 2.60; Si -0.12 -1.78 2.80; Si 2.40 -0.30 2.37; O 0.54 -3.36 -0.36; O -1.98 -2.75 -0.58; Si -1.85 0.36 -2.89; O -1.77 -1.26 -2.69; O -0.82 -2.86 1.82"}, "highest_top": {"distance_from_the_lowest_site_Å": 8.1, "film's_bonds_changed_since_then": "none", "neighbours_Å": "O 2.30", "cell's_moment_μB": 5.0, "guest's_Hirshfeld_moment_μB": 4.68, "highest_filled_level": {"over_the_film's_valence_edge_eV": 0.27, "share_on_the_guest": 0.84}, "lowest_empty_level": {"over_the_film's_valence_edge_eV": 1.8, "share_on_the_guest": 0.69}, "film's_strain_energy_eV": 0.38, "atoms_within_3.6_Å_of_the_guest_xyz": "O -0.64 1.46 -1.66; O 1.94 1.41 -1.60; O 2.96 -0.73 -0.54; O -2.91 0.31 -1.24; Si 0.71 2.33 -2.09; O -2.77 1.28 1.14; Si -2.05 0.96 -2.45; Si 3.29 0.83 -0.90"}, "hops": [{"top_eV": 0.62, "top_is": "the highest point of a pull or a band, as no saddle converged", "neighbours_at_the_top_Å": "O 2.45, O 2.69, O 2.71", "next_site_eV": 0.36, "neighbours_there_Å": "O 2.25, O 2.28", "guest_moves_Å": 5.0, "film's_largest_move_Å": 0.1, "lesser_sites_passed": 3}, {"top_eV": 0.99, "neighbours_at_the_top_Å": "O 2.48, O 2.70", "next_site_eV": 0.68, "neighbours_there_Å": "O 2.25, O 2.31, O 2.68, O 2.79", "guest_moves_Å": 3.0, "film's_largest_move_Å": 0.2}, {"top_eV": 0.81, "top_is": "the highest point of a pull or a band, as no saddle converged", "neighbours_at_the_top_Å": "O 2.30, O 2.62, O 2.67", "next_site_eV": 0.62, "neighbours_there_Å": "O 2.43, O 2.46, O 2.72, O 2.73", "guest_moves_Å": 1.4, "film's_largest_move_Å": 0.4}, {"top_eV": 1.05, "neighbours_at_the_top_Å": "O 2.30", "next_site_eV": 0.26, "neighbours_there_Å": "O 2.25, O 2.29", "guest_moves_Å": 5.6, "film's_largest_move_Å": 0.5, "lesser_sites_passed": 2}], "film's_bonds_changed_at_the_end": "none", "lasting_change_in_the_film_eV": 0.0}}}, "run_times": ["further relaxations at one charge, in r²SCAN at the searches' cutoff, in our DFT code, 2 runs (111 atoms): 140 to 151 s each on one H100.", "a stretch of the search for hops, in r²SCAN at the searches' cutoff, in our DFT code, 2 runs (111 atoms): 912 to 1,106 s each on one H100.", "bands that could complete a lower chain, in r²SCAN at the searches' cutoff, in our DFT code (111 atoms): 72 s on one H100.", "single points in r²SCAN, with the search for lower states, in our DFT code, 5 runs (110 to 111 atoms): 75 to 572 s each on 8 vCPUs (AMD EPYC 9755).", "single points in r²SCAN, then r²SCAN+rVV10, then PBEsol, with the search for lower states, in our DFT code, 5 runs (111 atoms): 169 to 226 s each on 8 vCPUs (AMD EPYC 9755).", "single points in HSE06, then DD-PBE0, with the search for lower states, in our DFT code, 5 runs (111 atoms): 30 to 36 s each on one H100.", "relaxations of the film with the guest taken out, in r²SCAN at the searches' cutoff, in our DFT code, 2 runs (110 atoms): 112 to 121 s each on 4 vCPUs (AMD EPYC 9755)."]}